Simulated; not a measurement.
{"formula": "AlTiO3", "space_group": "P1", "property": "surface energy and band edges", "of": {"face": "(1 1 0)", "terminations": ["O, with O at 0.20 Å and AlTi at 0.47 Å beneath it as cut", "O, with O at 0.18 Å and AlTi at 0.47 Å beneath it as cut"]}, "method": {"name": "r²SCAN+U (U = 1.4 eV on Ti) on a slab", "program": "dft"}, "notes": ["The cut breaks 7.6 Al–O (1.85 to 1.88 Å) and 7.6 Ti–O (2.05 to 2.07 Å) bonds per nm², for the two new faces together.", "The slab's two sides differ, so its energy and stress are their means, and any pair of numbers is in the order of the terminations.", "With a U, the d or f electrons at a face may have several states, and no other was sought.", "The slab is bare and stoichiometric. A learned potential (PET-OMat) chose its cut.", "The remaining notes are on the crystal's structure and ground state.", "The crystal's structure is within 0.1 Å of space group P-1.", "r²SCAN+U can choose the wrong magnetic order, or give one to a crystal that really has none.", "A U can give moments to a compound with one d electron that really has none, as it does the metal SrVO₃, and VO₂, whose ions really pair.", "With a U, an order of the d orbitals can distort a crystal far more than it really does."], "caution": "Some of these results are doubtful; see the notes after them.", "values": {"mean_surface_energy_J_per_m2": null, "ionisation_energy_eV": null, "electron_affinity_eV": null}, "structure": {"cell": {"a": 4.926, "b": 4.933, "c": 5.328, "alpha": 63.46, "beta": 63.83, "gamma": 60.2}, "sites": [["Al", "1a", 0, 0, 0], ["Al", "1a", 0.3038, 0.3044, 0.0909], ["Ti", "1a", 0.5147, 0.5011, 0.4851], ["Ti", "1a", 0.7854, 0.8113, 0.6061], ["O", "1a", 0.1069, 0.7061, 0.8117], ["O", "1a", 0.2078, 0.5893, 0.2889], ["O", "1a", 0.3817, 0.0916, 0.8098], ["O", "1a", 0.6009, 0.9258, 0.2712], ["O", "1a", 0.7113, 0.3762, 0.8073], ["O", "1a", 0.9366, 0.199, 0.2771]], "relaxed_in": "r²SCAN+U (U = 1.4 eV on Ti)", "starting_structure": "a calculated one from the Alexandria database", "slab": {"atoms": 100, "thickness_A": 18.3, "surface_cell": {"a": 7.25, "b": 7.29, "gamma": 94.3}}}, "ground_state": {"method": "r²SCAN+U", "program": "dft", "energy_above_hull_meV_per_atom": 33, "magnetic_order": "antiferromagnetic"}, "notes_on_the_results": {"notes": ["Those differ slightly, which adds to the error of any difference between the runs, and can by itself fail a check.", "As cut, the slab has an electric field inside, from a polar cut or from charge that passes between its sides, and it wasn't relaxed. Another termination of this face needn't have one. Such a field tilts a slab's levels, and makes its energy depend on its thickness. So its figures are unreliable, and none is given as a value.", "The remaining notes are on the crystal's structure and ground state.", "The crystal's relaxation began in space group R-3 with 10 atoms in the primitive cell, and didn't keep that symmetry."], "on_the_method": {"known_error": "None applies, since it gives no value."}}, "run_times": {"this_property": ["The learned potential PET-OMat, first guess at the structure, which DFT may not use (20 atoms): 10 s on 4 vCPUs (AMD EPYC).", "The learned potential PET-OMat, screening and relaxations of candidate slabs, 6 runs: from 57 s (at most 96 atoms, 1 face) to 7.6 min (at most 200 atoms, 6 faces) on 16 vCPUs (AMD EPYC), summing to 16 min.", "r²SCAN+U single point, 23 runs (spin-polarised): from 12 s (20 atoms, 63 k-points) to 19 min (100 atoms, 66 k-points, cell with vacuum) on 16 vCPUs, summing to 1.9 h.", "r²SCAN+U single point (100 atoms, 64 k-points, spin-polarised, cell with vacuum): 38 min on 32 vCPUs (AMD EPYC).", "r²SCAN+U relaxation in a fixed cell, 3 runs (spin-polarised): from 31 s (20 atoms, 90 k-points, 6 steps) to 3.1 min (100 atoms, 8 k-points, cell with vacuum, 7 steps) on 16 vCPUs (AMD EPYC), summing to 4.9 min.", "r²SCAN+U single point with band energies, 2 runs (spin-polarised): 11 s (20 atoms, 48 k-points, bands at 1 k-point) and 5.1 min (100 atoms, 24 k-points, bands at 29 k-points, cell with vacuum) on 16 vCPUs (AMD EPYC).", "HSE06 single point with band energies (20 atoms, 48 k-points, bands at 2 k-points, spin-polarised): 1.8 min on 16 vCPUs (AMD EPYC).", "HSE06 single point (60 atoms, 8 k-points, spin-polarised, cell with vacuum): 97 min on 16 vCPUs (AMD EPYC).", "r²SCAN+U single point, with its SCF unconverged (100 atoms, 15 k-points, spin-polarised, cell with vacuum): 44 min on 16 vCPUs (AMD EPYC).", "r²SCAN+U single point, 2 runs (100 atoms, spin-polarised, cell with vacuum): 41 min (66 k-points) and 2.3 h (15 k-points) on 32 vCPUs.", "Together these used 191 vCPU-hours.", "These runs were for 7 cuts of its faces together."]}}